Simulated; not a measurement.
{"formula": "BiInO4", "space_group": "P2/c", "property": "Bader charges", "method": {"name": "r²SCAN, with Bader's analysis of the density", "program": "our DFT code", "known_error": "In our tests on over 100 crystals, our DFT code's and VASP's mean charges of an element differed by 0.01 e in the median, and by about 0.3 e at most, in perchlorates, where our DFT code's match a calculation with all the electrons."}, "notes": ["A Bader charge is not an oxidation state: in a salt it's usually smaller, and in an alloy it also counts how the atoms share the space.", "Our own script averages the atoms' charges, and gives any maximum of the density on a bond between two like atoms of a non-metal or metalloid to those atoms.", "The values leave out spin–orbit coupling.", "The remaining notes are on the crystal's structure and ground state.", "The ground state's two gaps alone don't show whether spin–orbit coupling has inverted the bands.", "The gap of an oxide of Zn, Cd, In or tetravalent Sn in r²SCAN is often half the real one."], "values": {"mean_charges_e": {"Bi": 2.63, "In": 2.04, "O": -1.17}, "mean_basin_volumes_Å3": {"Bi": 12.8, "In": 11.6, "O": 13.5}}, "structure": {"cell": {"a": 4.947, "b": 5.876, "c": 5.395, "beta": 91.66}, "sites": [["Bi", "2e", 0, 0.1746, 0.25], ["In", "2f", 0.5, 0.6725, 0.25], ["O", "4g", 0.2277, 0.0991, 0.9301], ["O", "4g", 0.2663, 0.3965, 0.4183]], "relaxed_in": "r²SCAN", "starting_structure": "a calculated one from the Open Quantum Materials Database"}, "ground_state": {"method": "r²SCAN", "program": "our DFT code", "energy_above_hull_meV_per_atom": 28, "magnetic_order": "none"}, "run_times": {"this_property": ["Our DFT code, r²SCAN single point with Bader charges (12 atoms, 240 k-points): 20 s on 4 vCPUs (AMD EPYC)."]}}